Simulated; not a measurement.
{"formula": "C9H9BrCuN5", "space_group": "P-1", "property": "effective masses", "method": {"name": "r²SCAN+rVV10 without spin–orbit coupling or phonons, as the bare bands' conductivity masses, averaged over each edge's carriers at 300 K", "program": "The DFT code and BoltzTraP2 26.3.1"}, "notes": ["A carrier's mass is the harmonic mean over directions.", "The distance to the next band is the least at one k-point, among the states within 0.1 eV of the edge.", "A density-of-states mass gives the effective density of states at 300 K, and can lie under the conductivity mass where a band isn't parabolic.", "Values are capped at 50 mₑ. A heavier mass is only rough, and the interpolation's noise can make it far too light.", "Coordinates of k are in the reciprocal axes of the conventional cell.", "The remaining notes are on the crystal's structure and ground state.", "r²SCAN binds monovalent Cu in halides too weakly against divalent Cu and the metal, by 0.3 to 0.5 eV for each Cu atom in our tests against measurement. So it makes the real CuCl, CuBr and CuI unstable, and halides with less Cu too stable.", "r²SCAN+rVV10 puts Cu's and Ag's filled d levels too high, so such a compound's gap is typically 0.6 to 1.1 eV too narrow, and can close."], "caution": "Some of these results are doubtful; see the notes after them.", "structure": {"cell": {"a": 7.378, "b": 7.63, "c": 9.673, "alpha": 82.15, "beta": 76.39, "gamma": 85.82}, "sites": [["Cu", "2i", 0.1655, 0.3309, 0.3854], ["C", "2i", 0.079, 0.1447, 0.6661], ["C", "2i", 0.171, 0.8127, 0.928], ["C", "2i", 0.1919, 0.1122, 0.5205], ["C", "2i", 0.1982, 0.5874, 0.1309], ["C", "2i", 0.2798, 0.7183, 0.0241], ["C", "2i", 0.3648, 0.1825, 0.4604], ["C", "2i", 0.4447, 0.327, 0.8834], ["C", "2i", 0.4634, 0.7601, 0.016], ["C", "2i", 0.4626, 0.548, 0.2218], ["N", "2i", 0.0123, 0.2109, 0.0601], ["N", "2i", 0.0644, 0.0949, 0.1576], ["N", "2i", 0.0856, 0.9939, 0.7758], ["N", "2i", 0.2357, 0.942, 0.8246], ["N", "2i", 0.287, 0.5049, 0.2287], ["H", "2i", 0.0687, 0.8313, 0.333], ["H", "2i", 0.0576, 0.5475, 0.1395], ["H", "2i", 0.1288, 0.2587, 0.701], ["H", "2i", 0.1529, 0, 0.4776], ["H", "2i", 0.3014, 0.2995, 0.8881], ["H", "2i", 0.4264, 0.2665, 0.5176], ["H", "2i", 0.4595, 0.1267, 0.3717], ["H", "2i", 0.4696, 0.5217, 0.6976], ["H", "2i", 0.4676, 0.1413, 0.0677], ["Br", "2i", 0.1611, 0.6174, 0.5912]], "relaxed_in": "r²SCAN+rVV10", "starting_structure": "a measured one from the Crystallography Open Database"}, "values": {"electron_mass_mₑ": 3.2, "electron_masses_by_direction_mₑ": {"at 15° from [1−10]": 1.9, "at 18° from [110]": 3.3, "at 9° from the normal to the ab plane": 10}, "electron_density_of_states_mass_mₑ": 3.1, "effective_density_of_conduction_states_at_300_K_per_cm3": 1.4e+20, "conduction_bottom_at": "Γ", "distance_to_the_next_conduction_band_eV": 0.28, "hole_mass_mₑ": 18, "hole_masses_by_direction_mₑ": {"at 2° from b": 6.9, "at 18° from a": "over 50", "at 18° from the normal to the ab plane": "over 50"}, "hole_density_of_states_mass_mₑ": 13, "effective_density_of_valence_states_at_300_K_per_cm3": 1.2e+21, "valence_top_at": "zone-boundary point k = (0.5, 0, 0)", "distance_to_the_next_valence_band_eV": 0.12}, "ground_state": {"method": "r²SCAN+rVV10", "program": "dft", "energy_above_hull_meV_per_atom": 279, "magnetic_order": "none"}, "notes_on_the_results": {"notes": ["The valence band comes within 0.02 eV of its top at Γ too.", "Holes, whose edge lies at the zone-boundary point k = (0.5, 0, 0): 6.91 mₑ at 2° from b, 66 at 18° from a and 250 at 18° from the normal to the ab plane, with a harmonic mean of 18.3. Their band comes within 0.02 eV of that edge at Γ, where the gap counts as direct. Their density-of-states mass, with all bands and valleys, is 13.4 mₑ. At the edge's own wavevector, the next band lies 0.21 eV lower. Among the states within 0.1 eV of the edge, that vertical distance falls to about 0.12 eV."], "on_the_method": {"known_error": "We have no test on bands as narrow as its electrons' and holes', whose masses depend strongly on the functional, and whose real carriers often hop as small polarons."}}, "run_times": {"this_property": ["r²SCAN+rVV10 single point with band energies, 6 runs (50 atoms, 18 k-points): from 7 s (bands at 1 k-point) to 46 s (bands at 320 k-points) on 16 vCPUs, summing to 2.8 min.", "BoltzTraP2, band interpolation and Boltzmann transport (50 atoms, 8 bands, 329 irreducible k-points): 6 s on 4 vCPUs (Intel Xeon).", "Together these used 45 vCPU-minutes."]}}